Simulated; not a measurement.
{"formula": "NaCeTeS", "space_group": "R3m", "property": "Bader charges", "method": {"name": "r²SCAN+rVV10, with Bader's analysis of the density", "program": "our DFT code", "known_error": "In our tests on over 100 crystals, our DFT code's and VASP's mean charges of an element differed by 0.01 e in the median, and by about 0.3 e at most, in perchlorates, where our DFT code's match a calculation with all the electrons."}, "notes": ["A Bader charge is not an oxidation state: in a salt it's usually smaller, and in an alloy it also counts how the atoms share the space.", "Our own script averages the atoms' charges, and gives any maximum of the density on a bond between two like atoms of a non-metal or metalloid to those atoms.", "The values leave out spin–orbit coupling.", "The remaining notes are on the crystal's structure and ground state.", "r²SCAN leaves the 4f electron of trivalent Ce at the Fermi level, which can make an insulator a metal. A partly filled 4f shell has several states in r²SCAN, and a calculation can end in one that is up to 0.1 eV per atom above the lowest.", "r²SCAN+rVV10 can choose the wrong magnetic order, or give one to a crystal that really has none."], "caution": "The crystal's structure or ground state is in some doubt; see the notes after the results.", "values": {"mean_charges_e": {"Na": 0.86, "Ce": 1.78, "Te": -1.25, "S": -1.39}, "mean_basin_volumes_Å3": {"Na": 9.9, "Ce": 21.6, "Te": 47.2, "S": 36.0}}, "structure": {"cell": {"a": 4.353, "c": 20.991}, "sites": [["Na", "3a", 0, 0, 0], ["Ce", "3a", 0, 0, 0.4835], ["Te", "3a", 0, 0, 0.2427], ["S", "3a", 0, 0, 0.75]], "relaxed_in": "r²SCAN+rVV10", "starting_structure": "a calculated one from the Open Quantum Materials Database"}, "ground_state": {"method": "r²SCAN+rVV10", "program": "our DFT code", "energy_above_hull_meV_per_atom": 29, "magnetic_order": "antiferromagnetic", "kind_of_order_is_decided_in_this_method": false}, "notes_on_the_results": {"notes": ["The remaining notes are on the crystal's structure and ground state.", "The magnetic order is undecided, since the lowest states are too close to rank with confidence.", "The gap depends on the order: in r²SCAN+rVV10 and on the same k-points, another state, with a net moment of 1.0 μB per formula unit, has a gap that is 0.09 eV narrower.", "Beside the open 4f shell of trivalent Ce, the gap in r²SCAN+rVV10 usually opens at the 4f levels, and one of this size was typically a third of HSE06's in our tests."]}, "run_times": {"this_property": ["Our DFT code, r²SCAN+rVV10 single point with Bader charges (8 atoms, 196 k-points, spin-polarised): 94 s on 16 vCPUs (Intel Xeon)."]}}